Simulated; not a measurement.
{"formula": "La2Ni4Ga3", "space_group": "Cmce", "property": "electric field gradients and quadrupole couplings", "method": {"name": "r²SCAN", "program": "our DFT code", "known_error": "In our tests on 74 crystals, 83 quadrupole couplings of various elements lay typically 10% from the measured ones, and within 25% four times in five, though small ones can be far off."}, "notes": ["The gradients are for atoms at rest. Vzz is the tensor's principal value of largest size. A coupling is the size of eQVzz/h, for the isotope's tabulated quadrupole moment Q (Stone, IAEA, INDC(NDS)-0833, 2021). A site's number counts its element's sites in the structure's order."], "caution": "Some of these results are doubtful; see the notes after them.", "structure": {"cell": {"a": 5.624, "b": 15.547, "c": 6.882}, "sites": [["La", "8f", 0, 0.1064, 0.4228], ["Ni", "8e", 0.25, 0.4249, 0.25], ["Ni", "8f", 0, 0.1716, 0.0052], ["Ga", "4a", 0, 0, 0], ["Ga", "8e", 0.25, 0.2654, 0.25]], "relaxed_in": "r²SCAN", "starting_structure": "a calculated one from the Alexandria database"}, "values": {"sites": {"La": {"Vzz_1e21_V_per_m2": 8.76, "asymmetry": 0.23, "isotope": "139La", "quadrupole_coupling_size_MHz": 43.6, "highest_NQR_line_MHz": 9.3}, "Ni1": {"Vzz_1e21_V_per_m2": 8.45, "asymmetry": 0.23, "isotope": "61Ni", "quadrupole_coupling_size_MHz": 33.1, "highest_NQR_line_MHz": 16.7}, "Ni2": {"Vzz_1e21_V_per_m2": -2.0, "asymmetry": 0.12, "isotope": "61Ni", "quadrupole_coupling_size_MHz": 7.82, "highest_NQR_line_MHz": 3.92}, "Ga1": {"Vzz_1e21_V_per_m2": 4.35, "asymmetry": 0.22, "Vzz_axis": "at 87° to its shortest bond (to Ni)", "isotope": "69Ga", "quadrupole_coupling_size_MHz": 18.0, "highest_NQR_line_MHz": 9.06}, "Ga2": {"Vzz_1e21_V_per_m2": 5.06, "asymmetry": 0.55, "Vzz_axis": "at 75° to its shortest bond (to Ni)", "isotope": "69Ga", "quadrupole_coupling_size_MHz": 20.9, "highest_NQR_line_MHz": 11.0}}}, "ground_state": {"method": "r²SCAN", "program": "our DFT code", "energy_above_hull_meV_per_atom": 78, "magnetic_order": "none"}, "notes_on_the_results": {"notes": ["By Löwdin's projections, Ga1's p orbital along the axis of Vzz holds 0.81 electrons, and the two across it 0.90 each on average; Ga2's p orbital along the axis of Vzz holds 0.72 electrons, and the two across it 0.82 each on average. These counts move charge from anions to cations, so they compare only between sites with like neighbours, and to about 0.03 electron. In our tests an imbalance of under 0.2 electron followed the gradient poorly.", "The gradient at Ni1 and Ni2 is less sure than the known error says. In our repeats of gradients over 0.3 × 10²¹ V/m² that passed our other checks, our DFT code's and VASP's sizes differed by over a quarter at 17 of 48 sites of Ni and 12 of 44 of Ir, against 4% of all others.", "At La, Ni1 and Ni2, a coarser mesh of k-points may change the gradient by up to a quarter, or by 0.04 × 10²¹ V/m² where it is small."]}, "run_times": {"this_property": ["Our DFT code, r²SCAN single point with electric field gradients, 2 runs (18 atoms): 32 s (320 k-points) and 51 s (648 k-points) on 16 vCPUs (Intel Xeon).", "Our DFT code, r²SCAN single point (18 atoms, 320 k-points): 42 s on 16 vCPUs (Intel Xeon).", "Together these used 33 vCPU-minutes."]}}